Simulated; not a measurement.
{"material": "amorphous SiO₂/largely crystalline HfO₂ with an oxide layer of 50% Be and 50% C, at 3.6×10¹⁴ cations/cm²", "family": "thinner and thicker dipole layers between amorphous silica and largely crystalline hafnia", "design": {"dopant": "Be", "codopant": "C", "share": 50, "cations": 4}, "added_cations_1e14_per_cm2": {"Be": 1.81, "C": 1.81}, "method": "Learned potentials made this structure. NEP89 quenched the two films, and PET-MAD relaxed them, and then, with every mass set to 25 u, melted the middle of the stack at 5000 K, held it at 3200 K for 4.5 ps, cooled it to 1400 K in 9 ps and then to 100 K, and relaxed it. r²SCAN at 500 eV (PAW, Γ point, dipole correction) then relaxed it for up to 12 steps, towards 0.12 eV/Å. Atoms tagged 0 stayed where the potentials put them, and those tagged 2 moved as one body. The undoped stacks' and crystalline oxides' values were calculated beforehand in the DFT code, with the same PAW files. A threshold shift is the vacuum step of a blank, which is the same stack with a layer of HfO₂, less this stack's. In trials with C alone, at eight cations a cell, no chain of bonds joined the silica to the hafnia in 12 of 16 cells. The shift of such a cell is that of two separate faces with the oxide between them, and not of a bonded gate stack. About half of the carbon was free CO₂. The blank's layer has as many cations as this one. What HSE06 adds to the blank is taken from a blank with eight. No cell was tested for whether bonds still join the silica to the hafnia.", "check_against_measurements": "At this dose the method failed its check. With La, Al and Y, mean shifts from the blank were 0.165 V off, where predicting no shift gives 0.166, though the three came out in the measured order. From the stack with no layer, which wasn't the check's zero, they were 0.05 V off. The measured values were interpolated or scaled from other doses, and the other elements and quantities are unchecked at this one. No measured shift was compared for Be. No measured shift was compared for C.", "limits": "There is no silicon channel, gate metal or fixed charge, and the layer was put at the interface by hand. The potentials have no explicit long-range electrostatics. PET-MAD's energies favour large dipoles more than r²SCAN's do, so it probably exaggerates differences between layers. The slab's free faces can set its gap. The melt's height is fixed by an assumed volume for each oxide, which the added thickness mostly repeats.", "note": "This is one small glass. Its step scatters from glass to glass by 0.6 to 1.2 V, depending on the layer, so only the mean of many is a prediction. A state's shares are as the DFT code divides it among the atoms, and another division would give other shares.", "zero_of_the_shifts": "The blank only adds HfO₂ to HfO₂, which should shift nothing, yet its vacuum step lies 0.21 ± 0.05 V from that of the stack with no layer, for an unknown cause. So the zero of these shifts is unsure by about that much, and those from the blank were mostly more negative than the measured ones. This layer's mean shift is negative from the blank and positive from the stack with no layer, so the calculation doesn't show which way it moves a threshold.", "threshold_shift_of_all_cells_V": {"mean": -0.078, "standard_error": 0.097, "cells": 120, "mean_from_the_stack_with_no_layer": 0.145}, "r2SCAN": {"vacuum_step_hafnia_less_silica_eV": -2.016, "slab_gap_eV": 3.778, "highest_filled_state_shares": {"O": 0.95, "Si": 0.03, "Hf": 0.02, "Be": 0.01, "C": 0.0}, "lowest_empty_state_shares": {"O": 0.39, "Si": 0.0, "Hf": 0.6, "Be": 0.0, "C": 0.0}, "threshold_shift_V": 0.404, "largest_force_left_eV_per_angstrom": 0.253, "dopants": {"Be": {"effective_coordination_number": 2.97, "oxygen_bond_angstrom": 1.549, "share_of_its_oxygens_on_Si": 0.33, "share_of_its_oxygens_on_Hf": 0.83}, "C": {"effective_coordination_number": 1.99, "oxygen_bond_angstrom": 1.162, "share_of_its_oxygens_on_Si": 0.0, "share_of_its_oxygens_on_Hf": 0.25}}, "Si_O_Si_bridges": 46, "oxygens_on_one_Si": 4, "O_O_bonds": 0}, "structure_from_the_learned_potentials": {"cell_angstrom": [10.5, 10.5, 28.0], "elements": "O O O O O O Si O O O O Si O Si O O O O O O Si Si O O O Si O O Si Si O O Si O O O Si Si O O O Si O Si O Si O O O O O Si Si Si O O Si Si O Si O Si O Si O O O Si O O O Si O Hf Hf O O Hf O Hf Hf O O Hf O O Hf O O O O O Hf Hf Hf O O O O O O Hf O Hf O O O Hf O Hf O Hf Hf Hf O O Hf O O O O O O Hf O O O O O O O O Hf O O O Hf Hf O O Hf Hf O O O O O Be O O O Be C C", "tags": "0111001010010010101010111001010000101100101101000110011100100100110111011222112211222222211111112221222212221112211111212111122211211221212221111111111111", "positions_angstrom": [[5.513, 0.102, 5.672], [9.779, 0.603, 10.013], [10.065, 6.532, 12.379], [6.026, 7.255, 10.754], [1.048, 9.253, 6.435], [4.401, 6.578, 8.56], [4.321, 3.544, 9.8], [0.268, 1.223, 5.63], [5.731, 1.298, 12.632], [9.171, 1.807, 7.617], [7.974, 6.078, 5.502], [4.305, 1.93, 12.256], [6.774, 4.021, 6.481], [9.333, 6.546, 8.244], [8.197, 0.839, 12.062], [2.059, 8.61, 8.749], [9.333, 9.005, 11.808], [5.366, 3.629, 8.562], [9.62, 6.56, 9.835], [2.837, 3.448, 9.122], [5.034, 7.722, 9.548], [8.251, 4.642, 6.281], [4.444, 4.733, 10.902], [7.583, 7.145, 12.894], [3.951, 3.294, 13.025], [6.03, 10.327, 8.686], [4.247, 4.987, 6.518], [6.439, 0.298, 10.159], [10.263, 1.562, 8.769], [2.315, 8.716, 10.299], [8.074, 7.434, 7.689], [4.642, 2.486, 6.263], [9.298, 1.867, 5.997], [9.106, 3.44, 5.559], [0.308, 0.605, 12.481], [2.879, 0.58, 6.171], [6.688, 0.339, 11.765], [0.319, 6.385, 10.952], [4.71, 0.629, 8.145], [7.489, 8.835, 5.576], [3.095, 0.913, 12.698], [4.408, 0.924, 6.555], [1.418, 7.581, 10.99], [1.746, 0.914, 11.798], [7.22, 0.104, 7.632], [4.335, 4.834, 12.563], [5.75, 8.758, 8.449], [9.016, 5.047, 7.67], [2.831, 7.26, 6.615], [1.666, 2.425, 11.224], [1.954, 10.21, 10.749], [1.318, 0.357, 6.551], [1.547, 7.996, 7.341], [1.475, 3.534, 10.056], [6.758, 8.064, 15.413], [1.113, 4.991, 10.671], [7.268, 7.373, 6.256], [4.265, 6.544, 6.938], [6.455, 9.363, 12.287], [5.257, 3.793, 6.95], [1.049, 0.831, 8.088], [6.179, 7.787, 12.312], [5.643, 7.14, 6.296], [7.098, 10.354, 6.02], [4.44, 2.168, 10.657], [3.905, 8.475, 10.464], [0.276, 7.023, 7.624], [9.551, 0.106, 11.564], [5.041, 7.544, 13.434], [0.181, 3.046, 9.236], [8.124, 0.929, 5.358], [9.122, 7.762, 12.884], [0.965, 10.219, 16.625], [0.492, 1.88, 22.211], [0.492, 7.135, 22.209], [5.745, 3.034, 22.632], [0.271, 7.624, 16.758], [5.89, 3.325, 17.322], [9.246, 8.285, 22.634], [9.243, 9.72, 21.105], [0.648, 0.549, 18.366], [2.52, 1.724, 18.133], [2.237, 8.283, 22.635], [7.492, 7.137, 22.214], [7.492, 0.631, 20.624], [3.991, 0.631, 20.622], [2.242, 4.469, 21.112], [5.742, 8.284, 22.642], [9.242, 5.843, 22.582], [5.901, 4.603, 18.883], [7.833, 2.469, 17.915], [7.913, 6.231, 16.524], [5.71, 8.474, 17.052], [2.075, 8.54, 16.407], [7.416, 0.527, 18.48], [9.138, 4.596, 18.921], [7.496, 3.357, 20.818], [3.992, 5.882, 20.627], [0.495, 5.874, 20.63], [5.848, 7.144, 18.575], [0.494, 3.348, 20.82], [3.992, 7.133, 22.214], [5.739, 0.593, 22.579], [2.241, 9.718, 21.104], [9.472, 2.411, 14.856], [0.492, 8.598, 20.811], [2.245, 5.841, 22.584], [5.744, 4.474, 21.108], [5.478, 1.42, 17.707], [3.922, 0.334, 18.503], [6.404, 4.26, 15.76], [5.742, 9.722, 21.11], [9.246, 4.472, 21.111], [7.657, 6.052, 18.555], [2.619, 8.007, 14.68], [4.798, 6.616, 16.389], [1.84, 3.546, 17.474], [2.48, 7.104, 17.972], [2.24, 3.03, 22.64], [0.067, 2.481, 17.957], [3.992, 3.356, 20.823], [3.195, 5.837, 13.052], [2.196, 4.765, 19.015], [4.085, 5.881, 18.29], [0.591, 4.961, 16.955], [9.241, 0.59, 22.578], [3.993, 8.605, 20.825], [0.492, 0.624, 20.626], [2.195, 2.757, 15.298], [5.769, 5.101, 13.254], [7.491, 5.883, 20.63], [5.742, 9.829, 18.999], [8.798, 8.031, 16.276], [9.242, 3.032, 22.637], [5.74, 5.842, 22.582], [3.9, 4.1, 17.23], [7.492, 1.887, 22.207], [0.522, 6.311, 18.344], [7.491, 8.605, 20.823], [2.241, 0.588, 22.576], [3.991, 1.883, 22.208], [6.19, 6.109, 14.939], [2.195, 9.818, 19.029], [9.294, 10.388, 18.928], [3.958, 9.478, 16.959], [7.587, 9.488, 17.185], [7.462, 1.305, 15.185], [3.482, 7.196, 13.69], [4.215, 1.63, 15.208], [9.397, 8.223, 14.403], [9.159, 7.291, 18.599], [9.2, 3.2, 18.188], [8.464, 1.862, 15.0], [3.221, 2.201, 15.183]]}, "structure_after_r2SCAN": {"cell_angstrom": [10.5, 10.5, 28.0], "elements": "O O O O O O Si O O O O Si O Si O O O O O O Si Si O O O Si O O Si Si O O Si O O O Si Si O O O Si O Si O Si O O O O O Si Si Si O O Si Si O Si O Si O Si O O O Si O O O Si O Hf Hf O O Hf O Hf Hf O O Hf O O Hf O O O O O Hf Hf Hf O O O O O O Hf O Hf O O O Hf O Hf O Hf Hf Hf O O Hf O O O O O O Hf O O O O O O O O Hf O O O Hf Hf O O Hf Hf O O O O O Be O O O Be C C", "tags": "0111001010010010101010111001010000101100101101000110011100100100110111011222112211222222211111112221222212221112211111212111122211211221212221111111111111", "positions_angstrom": [[5.513, 0.102, 5.672], [9.8, 0.595, 9.999], [10.164, 6.457, 12.338], [6.111, 7.203, 10.679], [1.048, 9.253, 6.435], [4.401, 6.578, 8.56], [4.326, 3.51, 9.79], [0.268, 1.223, 5.63], [5.772, 1.21, 12.609], [9.171, 1.807, 7.617], [7.974, 6.078, 5.502], [4.366, 1.881, 12.232], [6.774, 4.021, 6.481], [9.333, 6.546, 8.244], [8.256, 0.795, 12.06], [2.059, 8.61, 8.749], [9.417, 8.962, 11.674], [5.366, 3.629, 8.562], [9.655, 6.535, 9.828], [2.837, 3.448, 9.122], [5.067, 7.704, 9.53], [8.251, 4.642, 6.281], [4.497, 4.684, 10.891], [7.747, 7.108, 12.812], [4.124, 3.24, 13.042], [6.03, 10.327, 8.686], [4.247, 4.987, 6.518], [6.473, 0.314, 10.14], [10.263, 1.562, 8.769], [2.363, 8.691, 10.29], [8.074, 7.434, 7.689], [4.642, 2.486, 6.263], [9.298, 1.867, 5.997], [9.106, 3.44, 5.559], [0.349, 0.555, 12.474], [2.879, 0.58, 6.171], [6.754, 0.3, 11.73], [0.39, 6.344, 10.903], [4.71, 0.629, 8.145], [7.489, 8.835, 5.576], [3.127, 0.908, 12.696], [4.408, 0.924, 6.555], [1.482, 7.539, 10.968], [1.783, 0.886, 11.791], [7.22, 0.104, 7.632], [4.49, 4.771, 12.547], [5.75, 8.758, 8.449], [9.016, 5.047, 7.67], [2.831, 7.26, 6.615], [1.68, 2.389, 11.215], [2.009, 10.181, 10.752], [1.318, 0.357, 6.551], [1.547, 7.996, 7.341], [1.487, 3.499, 10.049], [7.143, 8.056, 15.237], [1.174, 4.959, 10.65], [7.268, 7.373, 6.256], [4.265, 6.544, 6.938], [6.582, 9.303, 12.197], [5.257, 3.793, 6.95], [1.049, 0.831, 8.088], [6.33, 7.733, 12.215], [5.643, 7.14, 6.296], [7.098, 10.354, 6.02], [4.446, 2.124, 10.636], [3.952, 8.444, 10.468], [0.276, 7.023, 7.624], [9.606, 0.078, 11.533], [5.261, 7.472, 13.381], [0.178, 3.04, 9.245], [8.124, 0.929, 5.358], [9.284, 7.744, 12.771], [1.442, 10.284, 16.402], [0.972, 1.84, 21.968], [0.973, 7.095, 21.966], [6.225, 2.993, 22.39], [0.693, 7.678, 16.62], [6.314, 3.283, 17.052], [9.727, 8.244, 22.391], [9.724, 9.68, 20.862], [1.108, 0.569, 18.151], [2.976, 1.743, 17.978], [2.718, 8.242, 22.392], [7.972, 7.096, 21.971], [7.972, 0.591, 20.382], [4.472, 0.59, 20.38], [2.723, 4.429, 20.87], [6.223, 8.244, 22.399], [9.723, 5.802, 22.34], [6.354, 4.539, 18.633], [8.288, 2.455, 17.68], [8.365, 6.243, 16.302], [6.148, 8.458, 16.879], [2.5, 8.574, 16.278], [7.882, 0.524, 18.245], [9.613, 4.554, 18.682], [7.976, 3.317, 20.575], [4.473, 5.842, 20.384], [0.976, 5.833, 20.387], [6.308, 7.094, 18.372], [0.974, 3.308, 20.577], [4.472, 7.093, 21.971], [6.22, 0.553, 22.336], [2.722, 9.678, 20.861], [9.392, 2.872, 14.164], [0.973, 8.557, 20.568], [2.726, 5.8, 22.341], [6.224, 4.433, 20.865], [5.936, 1.379, 17.458], [4.38, 0.335, 18.27], [6.906, 4.277, 15.563], [6.222, 9.681, 20.867], [9.727, 4.431, 20.869], [8.105, 5.984, 18.31], [2.91, 8.051, 14.533], [5.205, 6.596, 16.204], [2.287, 3.538, 17.227], [2.924, 7.083, 17.799], [2.721, 2.99, 22.398], [0.516, 2.477, 17.697], [4.473, 3.316, 20.58], [3.376, 5.774, 13.077], [2.672, 4.726, 18.782], [4.531, 5.843, 18.05], [1.053, 4.971, 16.73], [9.722, 0.55, 22.335], [4.474, 8.564, 20.582], [0.972, 0.583, 20.383], [2.374, 2.538, 15.156], [5.966, 5.047, 13.136], [7.972, 5.843, 20.387], [6.209, 9.812, 18.766], [9.228, 8.042, 16.111], [9.723, 2.992, 22.395], [6.221, 5.802, 22.339], [4.349, 4.062, 16.96], [7.973, 1.847, 21.964], [0.968, 6.292, 18.135], [7.972, 8.564, 20.58], [2.722, 0.548, 22.333], [4.472, 1.843, 21.966], [6.585, 6.102, 14.737], [2.656, 9.796, 18.782], [9.762, 10.365, 18.688], [4.405, 9.442, 16.774], [8.028, 9.509, 16.951], [7.661, 1.532, 14.95], [3.724, 7.14, 13.629], [4.284, 1.218, 15.127], [9.701, 8.257, 14.227], [9.574, 7.246, 18.424], [9.653, 3.183, 17.919], [8.52, 2.21, 14.537], [3.33, 1.857, 15.087]]}, "run_times": ["melt and quench of 2 cells with the learned potential PET-MAD, 64 runs (154 atoms): 2,190 to 4,213 s each on 4 vCPUs (AMD EPYC, Intel Xeon).", "r²SCAN relaxation, 121 runs (154 atoms): 111 to 4,008 s each on 16 vCPUs (AMD EPYC, Intel Xeon).", "HSE06 single point, 4 runs (154 atoms): 328 to 388 s each on 16 vCPUs (AMD EPYC)."]}